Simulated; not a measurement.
{"formula": "Fe(H2PO4)2·2H2O", "space_group": "P2_1/c", "property": "effective masses", "method": {"name": "r²SCAN+U+rVV10 without spin–orbit coupling or phonons, as the bare bands' conductivity masses, averaged over each edge's carriers at 300 K", "program": "The DFT code and BoltzTraP2 26.3.1"}, "notes": ["The layers lie in the bc plane.", "A carrier's mass is the harmonic mean over directions.", "The distance to the next band is the least at one k-point, among the states within 0.1 eV of the edge.", "The moments are held in their order, which a real crystal may have lost at 300 K. Another order, even of nearly the same energy, can halve or double a heavy mass.", "Values are capped at 50 mₑ. A heavier mass is only rough, and the interpolation's noise can make it far too light.", "These masses can depend strongly on the U, and with the same U two codes differed by a quarter in one of our tests. Real carriers in such a crystal may hop as small polarons, which are left out.", "Coordinates of k are in the reciprocal axes of the conventional cell.", "The remaining notes are on the crystal's structure and ground state.", "In our tests on oxides, the gap in r²SCAN with a U missed measured ones by 0.5 eV on average, and was about as often too wide as too narrow.", "r²SCAN+U+rVV10 can choose the wrong magnetic order, or give one to a crystal that really has none."], "caution": "Some of these results are doubtful; see the notes after them.", "values": {"electron_mass_mₑ": "over 50", "electron_masses_by_direction_mₑ": {"along a": "over 50", "normal to the ab plane": "over 50", "along b": "over 50"}, "electron_mass_within_layers_mₑ": "over 50", "electron_density_of_states_mass_mₑ": 23, "effective_density_of_conduction_states_at_300_K_per_cm3": 2.8e+21, "conduction_bottom_at": "zone-boundary point k = (0, 0.5, 0)", "distance_to_the_next_conduction_band_of_its_spin_eV": 0.07, "hole_mass_mₑ": "over 50", "hole_masses_by_direction_mₑ": {"along a": 32, "normal to the ab plane": "over 50", "along b": "over 50"}, "hole_mass_within_layers_mₑ": "over 50", "hole_density_of_states_mass_mₑ": 21, "effective_density_of_valence_states_at_300_K_per_cm3": 2.5e+21, "valence_top_at": "Γ", "distance_to_the_next_valence_band_of_its_spin_eV": 1.42}, "structure": {"cell": {"a": 5.266, "b": 9.972, "c": 8.633, "beta": 124.17}, "sites": [["Fe", "2a", 0, 0, 0], ["H", "4e", 0.1207, 0.2226, 0.5043], ["H", "4e", 0.3977, 0.5757, 0.3321], ["H", "4e", 0.4066, 0.047, 0.7247], ["H", "4e", 0.453, 0.61, 0.0989], ["P", "4e", 0.0938, 0.7157, 0.842], ["O", "4e", 0.0247, 0.17, 0.8544], ["O", "4e", 0.1338, 0.6333, 0.3689], ["O", "4e", 0.1386, 0.1675, 0.6092], ["O", "4e", 0.4064, 0.6423, 0.9762], ["O", "4e", 0.48, 0.0357, 0.2114]], "relaxed_in": "r²SCAN+U+rVV10 (U = 2.5 eV on Fe)", "starting_structure": "a calculated one from the Materials Project"}, "ground_state": {"method": "r²SCAN+U+rVV10", "program": "dft", "energy_above_hull_meV_per_atom": 0, "magnetic_order": "antiferromagnetic"}, "notes_on_the_results": {"notes": ["Electrons, whose edge lies at the zone-boundary point k = (0, 0.5, 0): 51 mₑ along a, 2100 normal to the ab plane and 2200 along b, with a harmonic mean of 150. Within the layers the mass runs from 150 mₑ along c to 2200 along b, with a harmonic mean of 290. Their density-of-states mass, with all bands and valleys, is 23.4 mₑ. At the edge's own wavevector, the next band of its spin lies 0.09 eV higher. Among the states within 0.1 eV of the edge, that vertical distance falls to about 0.07 eV.", "The valence band comes within 0.02 eV of its top at the zone-boundary point k = (0, 0.5, 0) too.", "Holes, whose edge lies at Γ: 32.2 mₑ along a, 1400 normal to the ab plane and 15000 along b, with a harmonic mean of 94. Within the layers the mass runs from 98 mₑ along c to 15000 along b, with a harmonic mean of 200. Their band comes within 0.02 eV of that edge at the zone-boundary point k = (0, 0.5, 0), where the gap counts as direct. Their density-of-states mass, with all bands and valleys, is 21.4 mₑ. At the edge's own wavevector, the next band of its spin lies 1.49 eV lower. Among the states within 0.1 eV of the edge, that vertical distance falls to about 1.42 eV.", "HSE06 puts the conduction bottom at Γ, so the electrons' masses may differ from these."], "on_the_method": {"known_error": "We have no test on magnets or on bands as narrow as its electrons' and holes', whose masses depend strongly on the functional and the U, and whose real carriers often hop as small polarons."}}, "run_times": {"this_property": ["r²SCAN+U+rVV10 single point with band energies, 6 runs (42 atoms, 108 k-points, spin-polarised): from 43 s (bands at 1 k-point) to 4.1 min (bands at 320 k-points) on 16 vCPUs, summing to 13 min.", "BoltzTraP2, band interpolation and Boltzmann transport (42 atoms, 8 bands, 180 irreducible k-points): 4 s on 4 vCPUs (Intel Xeon).", "Together these used 3.5 vCPU-hours."]}}